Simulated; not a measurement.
{"formula": "Sb2S3", "space_group": "Pnma", "property": "a dopant's or impurity's charge states, levels and formation energy", "of": {"defect": "interstitial Cl"}, "series": ["Guests between the atoms in Sb2S3 (Pnma)", "Cl between the atoms in different crystals"], "results": {"r²SCAN+rVV10": {"method": {"name": "r²SCAN+rVV10 supercell at one k-point, searched from several starting structures in PBEsol, corrected for its size, and set against HSE06's band edges, with the energies of the states that are stable or nearly so from a larger supercell of 120 atoms at four k-points", "program": "VASP 6.6.1 for the supercells and the alignment of the band edges, and our DFT code for the host's permittivities, gap in HSE06 and competing phases, with our own scripts for the search, the relaxations and the size correction", "known_error": "As it's run here, against 10 measured levels of interstitials (all in Si or Ge), this method was 0.08 eV off on average, or 7% of the gap (18% at worst), where guessing mid-gap is 27% off. Any that it didn't find in the gap (2) count as at its edge. That passed our mark. The tests of the method as it's run here weren't blind: the calculation, and our rules for which values count, were refined after results on those cases had been seen, though nothing was fitted to them. Formation energies were checked only for 8 interstitial 3d metals in Si, and were 0.43 eV (16%) from measured ones on average, and mostly too low.", "formation_energies": "They are VASP's, all raised by 0.01 eV, which is our DFT code's difference from it on single points at a charge of +1, each with its own elements. That is because VASP's PAW files here are lighter."}, "values": {"host_band_gap_in_HSE06_eV": 1.83, "stable_charges": [5, 1, -1, -3], "further_charges_may_be_stable": true, "transition_levels": [{"charges": "+5/+1", "above_valence_band_eV": 0.45, "below_conduction_band_eV": 1.38}, {"charges": "+1/-1", "above_valence_band_eV": 1.04, "below_conduction_band_eV": 0.79}, {"charges": "-1/-3", "above_valence_band_eV": 1.57, "below_conduction_band_eV": 0.26}], "formation_energy_with_fermi_level_at_valence_band_top_eV": {"+5": -1.51, "+4": -1.01, "+3": -0.55, "+2": 0.07, "+1": 0.29, "-1": 2.36, "-2": 4.81, "-3": 5.5}, "formation_energy_with_fermi_level_in_mid_gap_eV": 1.2, "growth_for_these_energies": {"favours_the_defect": "most", "chemical_potentials_from_elements_at_0_K_eV": {"Cl": -1.26}, "in_equilibrium_with": ["elemental S", "solid Sb₄S₅Cl₂ from the Materials Project"]}}, "bader_charges": {"method": "Bader's partition of r²SCAN+rVV10's density in our DFT code, on VASP's structures and spins, in units of e. They are usually much smaller than formal charges.", "by_the_cell's_charge": {"+5": {"guest": -0.59, "nearest_neighbours": [{"element": "Sb", "count": 1, "mean_charge": 1.44, "in_the_perfect_crystal": 1.29}]}, "+1": {"guest": -0.64, "nearest_neighbours": [{"element": "Sb", "count": 3, "mean_charge": 1.33, "in_the_perfect_crystal": 1.28}, {"element": "S", "count": 1, "mean_charge": -0.43, "in_the_perfect_crystal": -0.86}]}, "−1": {"guest": -0.64, "nearest_neighbours": [{"element": "Sb", "count": 3, "mean_charge": 1.32, "in_the_perfect_crystal": 1.28}, {"element": "S", "count": 6, "mean_charge": -0.83, "in_the_perfect_crystal": -0.85}]}, "−3": {"guest": -0.67, "nearest_neighbours": [{"element": "Sb", "count": 3, "mean_charge": 1.17, "in_the_perfect_crystal": 1.29}, {"element": "S", "count": 3, "mean_charge": -0.86, "in_the_perfect_crystal": -0.88}]}}}, "second_code": {"method": "Our DFT code repeated the stable states in r²SCAN+rVV10 as single points on VASP's structures and spins, with its own PAW files and its own energies of the elements. It then searched each for a lower electronic state, with the spin free and the atoms held. The structures, the band edges, any change in a larger supercell and any hydrogen-like estimate are taken from the first calculation, so those aren't checked.", "levels_above_valence_band": {"(+5/+1)": {"VASP_eV": 0.45, "dft_eV": 0.46, "difference_as_percent_of_the_gap": 0.6}, "(+1/−1)": {"VASP_eV": 1.04, "dft_eV": 1.03, "difference_as_percent_of_the_gap": -0.3}, "(−1/−3)": {"VASP_eV": 1.57, "dft_eV": 1.58, "difference_as_percent_of_the_gap": 0.5}}, "formation_energy_from_the_elements_in_mid_gap": {"VASP_eV": -0.07, "dft_eV": -0.05}, "search_by_charge": {"+5": "It found no state more than 0.05 eV lower.", "+1": "It found no state more than 0.05 eV lower.", "−1": "It found no state more than 0.05 eV lower.", "−3": "It found no state more than 0.05 eV lower."}}}, "HSE06": {"method": {"name": "HSE06 supercell at one k-point, with the atoms relaxed from where r²SCAN+rVV10 left them after a search in PBEsol, and corrected for its size, with r²SCAN+rVV10's changes of energy in a larger supercell of 120 atoms at four k-points", "program": "Our DFT code, after the semilocal runs in VASP 6.6.1, with our own scripts for the search, the relaxations and the size correction", "known_error": "As it's run here, against 9 measured levels of interstitials (all in Si or Ge), this method was 0.13 eV off on average, or 12% of the gap (28% at worst), where guessing mid-gap is 26% off. Any that it didn't find in the gap (2) count as at its edge. That missed our pass mark, since it lacked over a fifth of the levels. It gave no value for 1 more. The tests of the method as it's run here weren't blind: the calculation, and our rules for which values count, were refined after results on those cases had been seen, though nothing was fitted to them."}, "values": {"host_band_gap_eV": 1.84, "stable_charges": [5, 1, -1, -3], "further_charges_may_be_stable": true, "transition_levels": [{"charges": "+5/+1", "above_valence_band_eV": 0.42, "below_conduction_band_eV": 1.42}, {"charges": "+1/-1", "above_valence_band_eV": 1.12, "below_conduction_band_eV": 0.72}, {"charges": "-1/-3", "above_valence_band_eV": 1.6, "below_conduction_band_eV": 0.23}]}}, "DD-RSH-CAM": {"method": {"name": "DD-RSH-CAM supercell at one k-point, with the atoms relaxed from where r²SCAN+rVV10 left them after a search in PBEsol, and corrected for its size, with r²SCAN+rVV10's changes of energy in a larger supercell of 120 atoms at four k-points", "program": "Our DFT code, after the semilocal runs in VASP 6.6.1, with our own scripts for the search, the relaxations and the size correction", "known_error": "As it's run here, against 9 measured levels of interstitials (all in Si or Ge), this method was 0.23 eV off on average, or 20% of the gap (54% at worst), and mostly too high, where guessing mid-gap is 26% off. Any that it didn't find in the gap (2) count as at its edge. That missed our pass mark, since it lacked over a fifth of the levels. It gave no value for 1 more. The tests of the method as it's run here weren't blind: the calculation, and our rules for which values count, were refined after results on those cases had been seen, though nothing was fitted to them."}, "values": {"host_band_gap_eV": 1.81, "stable_charges": [5, 1, -1, -3], "further_charges_may_be_stable": true, "transition_levels": [{"charges": "+5/+1", "above_valence_band_eV": 0.43, "below_conduction_band_eV": 1.39}, {"charges": "+1/-1", "above_valence_band_eV": 1.1, "below_conduction_band_eV": 0.72}, {"charges": "-1/-3", "above_valence_band_eV": 1.61, "below_conduction_band_eV": 0.2}]}}}, "agreement": "The functionals r²SCAN+rVV10, HSE06 and DD-RSH-CAM agree that this defect can turn positive (a donor level) or negative (an acceptor level), and that it is stable at a charge of +5, +1, −1 and −3. A level counts here however deep it is, and needn't dope the crystal. Further charges may be stable in each. Of the levels that can be compared, (+1/−1) differs most: r²SCAN+rVV10, HSE06 and DD-RSH-CAM put it 57%, 61% and 61% of the way up their gaps, and differ by 4% of the gap. These results aren't independent: the hybrids start from r²SCAN+rVV10's structures and spins, or from each other's, and try no other charge, and r²SCAN+rVV10 takes HSE06's band edges.", "formation_energy_from_the_elements_in_mid_gap": {"about": "The guest comes from its element at 0 K, and any atom that it replaces returns to its own, so no compound limits their chemical potentials. The Fermi level is in the middle of HSE06's gap, and each method has its own lowest charge there. The elements have r²SCAN's structures and magnetic orders in each method, but for weak moments and moves worth under 0.05 eV, and any change that r²SCAN found in a larger supercell is added in each. Unless it's noted otherwise, the r²SCAN and rev-vdW-DF2 values are VASP's, shifted by our DFT code's difference from it on single points in r²SCAN. The HSE06 value comes from the same code and supercells as its levels, with no dispersion forces. The rev-vdW-DF2 value comes from single points in VASP on r²SCAN's structures and spins, at each charge within 0.5 eV of the lowest in r²SCAN. HSE06's and rev-vdW-DF2's formation energies haven't been checked against measurements.", "r²SCAN+rVV10": {"program": "VASP, shifted towards our DFT code", "charge": 1, "energy_eV": -0.05}, "HSE06": {"program": "our DFT code", "charge": 1, "energy_eV": 0.22, "by_charge_with_fermi_level_at_valence_band_top_eV": {"+5": -2.38, "+1": -0.7, "−1": 1.53, "−3": 4.74}}, "rev-vdW-DF2": {"program": "VASP, shifted towards our DFT code", "charge": 1, "energy_eV": -0.05}, "agreement": {"on_the_sign": "too near zero to tell", "spread_eV": 0.27, "spread_as_percent_of_the_mean_size": 253}}, "explaining_quantities": {"about": "These are for the first supercell, and the charges that came out stable, except those whose energy is only an estimate. Each functional relaxes from the last one's structure, and stops once it's predicted to gain under 8 meV more (16 in r²SCAN, after its first step), so distances may be a few hundredths of an Å off its own minimum, or still the last one's. One k-point can split bonds that should be equal, by as much as 6% for a soft centre in a narrow gap, and so a splitting of that size doesn't show a real distortion. A guest's move off its site may be false too. Orbitals are Kohn–Sham ones at the supercell's one k-point, which misses the band edges, and count from that functional's own valence-band top with no correction for the cell's charge, so they aren't transition levels. The nearest atoms needn't all be bonded.", "host_band_edges_on_r²SCAN+rVV10's_structure_with_the_mean_potentials_aligned": {"r²SCAN+rVV10": {"valence_band_top_eV": 0.0, "conduction_band_bottom_eV": 1.45}, "HSE06": {"valence_band_top_eV": -0.23, "conduction_band_bottom_eV": 1.6}}, "host_static_permittivity_in_r²SCAN_principal_values": [11.1, 76.5, 126.2], "r²SCAN+rVV10": {"moments_and_shares": "within VASP's atomic spheres", "by_charge": {"+5": {"nearest_atoms_Å": {"Sb": [2.52, 3.1, 3.16, 3.16]}, "largest_move_of_a_host_atom_Å": 3.75, "the_cell's_moment_μB": 0, "highest_filled_orbital": {"eV": -0.18, "percent_on_the_guest": 1}, "lowest_empty_orbital": {"eV": 0.68, "percent_on_the_guest": 0}}, "+1": {"nearest_atoms_Å": {"Sb": [2.7, 2.97, 3.18, 3.31, 3.35], "S": [3.06, 3.35, 3.36]}, "largest_move_of_a_host_atom_Å": 2.79, "the_cell's_moment_μB": 0, "highest_filled_orbital": {"eV": 0.02, "percent_on_the_guest": 0}, "lowest_empty_orbital": {"eV": 1.74, "percent_on_the_guest": 0}}, "-1": {"nearest_atoms_Å": {"Sb": [2.75, 2.76, 2.81], "S": [2.96, 2.97, 3.03, 3.03, 3.06, 3.26]}, "largest_move_of_a_host_atom_Å": 0.28, "the_cell's_moment_μB": 0, "highest_filled_orbital": {"eV": -0.09, "percent_on_the_guest": 7}, "lowest_empty_orbital": {"eV": 1.75, "percent_on_the_guest": 0}}, "-3": {"nearest_atoms_Å": {"Sb": [2.76, 2.81, 3.07], "S": [2.98, 3.24, 3.27]}, "largest_move_of_a_host_atom_Å": 2.31, "the_cell's_moment_μB": 0, "highest_filled_orbital": {"eV": 0.01, "percent_on_the_guest": 2}, "lowest_empty_orbital": {"eV": 1.68, "percent_on_the_guest": 0}}}}, "HSE06": {"moments_and_shares": "Hirshfeld's and Voronoi's, in our DFT code", "by_charge": {"+5": {"nearest_atoms_Å": {"Sb": [2.48, 3.12, 3.17, 3.17]}, "largest_move_of_a_host_atom_Å": 3.74, "the_cell's_moment_μB": 0, "highest_filled_orbital": {"eV": -0.23, "percent_on_the_guest": 1}, "lowest_empty_orbital": {"eV": 1.15, "percent_on_the_guest": 0}}, "+1": {"nearest_atoms_Å": {"Sb": [2.69, 2.97, 3.19, 3.33], "S": [3.06, 3.35]}, "largest_move_of_a_host_atom_Å": 2.8, "the_cell's_moment_μB": 0, "highest_filled_orbital": {"eV": -0.03, "percent_on_the_guest": 0}, "lowest_empty_orbital": {"eV": 2.24, "percent_on_the_guest": 1}}, "-1": {"nearest_atoms_Å": {"Sb": [2.76, 2.78, 2.8], "S": [2.97, 2.97, 3.03, 3.04, 3.06, 3.25]}, "largest_move_of_a_host_atom_Å": 0.28, "the_cell's_moment_μB": 0, "highest_filled_orbital": {"eV": -0.15, "percent_on_the_guest": 6}, "lowest_empty_orbital": {"eV": 2.18, "percent_on_the_guest": 0}}, "-3": {"nearest_atoms_Å": {"Sb": [2.72, 2.83, 3.13], "S": [3.01, 3.24, 3.26]}, "largest_move_of_a_host_atom_Å": 2.38, "the_cell's_moment_μB": 0, "highest_filled_orbital": {"eV": -0.05, "percent_on_the_guest": 2}, "lowest_empty_orbital": {"eV": 2.14, "percent_on_the_guest": 0}}}}, "DD-RSH-CAM": {"moments_and_shares": "Hirshfeld's and Voronoi's, in our DFT code", "by_charge": {"+5": {"nearest_atoms_Å": {"Sb": [2.48, 3.11, 3.17, 3.17]}, "largest_move_of_a_host_atom_Å": 3.74, "the_cell's_moment_μB": 0, "highest_filled_orbital": {"eV": -0.23, "percent_on_the_guest": 1}, "lowest_empty_orbital": {"eV": 1.18, "percent_on_the_guest": 0}}, "+1": {"nearest_atoms_Å": {"Sb": [2.69, 2.97, 3.19, 3.33], "S": [3.06, 3.35]}, "largest_move_of_a_host_atom_Å": 2.79, "the_cell's_moment_μB": 0, "highest_filled_orbital": {"eV": -0.04, "percent_on_the_guest": 0}, "lowest_empty_orbital": {"eV": 2.21, "percent_on_the_guest": 1}}, "-1": {"nearest_atoms_Å": {"Sb": [2.76, 2.78, 2.8], "S": [2.97, 2.97, 3.02, 3.04, 3.06, 3.25]}, "largest_move_of_a_host_atom_Å": 0.27, "the_cell's_moment_μB": 0, "highest_filled_orbital": {"eV": -0.16, "percent_on_the_guest": 5}, "lowest_empty_orbital": {"eV": 2.16, "percent_on_the_guest": 0}}, "-3": {"nearest_atoms_Å": {"Sb": [2.73, 2.81, 3.1], "S": [3.0, 3.24, 3.27]}, "largest_move_of_a_host_atom_Å": 2.36, "the_cell's_moment_μB": 0, "highest_filled_orbital": {"eV": -0.05, "percent_on_the_guest": 2}, "lowest_empty_orbital": {"eV": 2.12, "percent_on_the_guest": 0}}}}}, "structure": {"host": {"relaxed_in": "r²SCAN+rVV10", "relaxed_by": "our DFT code", "cell": {"a": 11.467, "b": 3.841, "c": 11.223}, "sites": [["Sb", "4c", 0.029, 0.25, 0.1735], ["Sb", "4c", 0.3524, 0.25, 0.9652], ["S", "4c", 0.0497, 0.25, 0.6223], ["S", "4c", 0.2047, 0.25, 0.3092], ["S", "4c", 0.3759, 0.25, 0.561]], "starting_structure": "a calculated one from the Materials Project"}, "defect_in_r²SCAN+rVV10": {"supercell_vectors_Å": [[0.0, 0.0, -11.223], [0.0, -11.467, 0.0], [-11.522, 0.0, 0.0]], "the_16_nearest_atoms_from_the_guest_by_charge_Å": {"+5": [["Sb", -0.33, 2.22, -1.16], ["Sb", 1.9, -1.44, -1.98], ["Sb", -2.09, -1.39, -1.92], ["Sb", -1.96, 0.67, 2.38], ["Sb", 1.91, 0.53, 2.75], ["S", -2.07, 2.71, 0.7], ["S", 1.82, 0.88, -2.85], ["S", -1.98, 0.95, -2.79], ["S", 1.33, 3.17, 0.91], ["S", 3.75, -0.36, -0.03], ["S", -3.94, -0.24, -0.08], ["S", 1.82, -2.71, 2.25], ["S", -0.03, 1.9, 3.52], ["S", -0.02, -4.0, -0.63], ["S", -2.05, -2.98, 2.06], ["S", -0.1, -2.0, -3.68]], "+1": [["Sb", 1.93, 1.28, 1.4], ["Sb", -2.18, 1.31, 1.53], ["S", -1.12, 2.71, -0.87], ["Sb", 1.7, -2.45, -1.11], ["Sb", 0.2, 1.75, -2.81], ["S", 1.77, -0.81, 2.73], ["Sb", -2.17, -2.32, -1.07], ["S", -0.2, -1.75, -2.86], ["S", -2.01, -0.85, 2.75], ["S", -0.19, -3.48, 0.69], ["S", 3.74, 0.21, -0.03], ["S", 1.99, 2.94, -1.55], ["S", -3.92, 0.4, -0.09], ["S", -0.12, 2.14, 3.54], ["Sb", -0.12, -0.16, 4.54], ["S", -2.52, 3.72, -1.94]], "-1": [["Sb", 1.95, 1.92, -0.25], ["Sb", -1.92, 1.97, -0.3], ["Sb", 0.01, -2.58, 1.12], ["S", -2.05, -2.07, -0.53], ["S", 2.06, -2.07, -0.53], ["S", 2.0, 0.26, 2.26], ["S", -0.04, 1.1, -2.82], ["S", -2.05, 0.23, 2.26], ["S", 0.01, 3.12, 0.92], ["Sb", -0.04, 1.26, 3.53], ["S", -0.02, -2.81, -3.22], ["S", 3.79, 0.99, -2.65], ["S", -3.82, 0.99, -2.67], ["S", 1.88, 3.94, -1.92], ["Sb", -3.86, -2.59, 1.22], ["Sb", 3.87, -2.59, 1.22]], "-3": [["Sb", 1.95, -1.38, -1.38], ["Sb", -2.0, -1.42, -1.36], ["S", 0.14, -1.41, 2.62], ["Sb", 0.08, 3.07, -0.07], ["S", -1.92, 0.78, -2.49], ["S", 2.0, 0.83, -2.45], ["S", 2.21, 2.54, 1.44], ["Sb", -1.7, 0.24, 3.23], ["S", -1.93, 2.73, 1.48], ["S", -3.72, -0.33, 0.44], ["S", 0.08, -2.11, -3.12], ["Sb", 2.02, 0.07, 3.3], ["S", 3.91, -0.36, 0.4], ["S", 0.03, -4.1, 0.05], ["Sb", -3.67, 2.04, -0.24], ["Sb", 0.07, 0.08, -4.31]]}}}, "notes": {"on all the methods": ["Charges from +5 to −3 were calculated, in a supercell of 60 atoms whose images lie 11.2 Å apart. There, at one mean-value k-point, away from Γ, VASP relaxed 244 defect structures with PBEsol, and then, with r²SCAN+rVV10, the best at each charge that the defect held. A relaxation stops, often at its first step in the second functional, once it is predicted to gain under 4 meV more in the first or 8 meV in the second (16 after its first step), and that gain is counted. One that runs out of steps may have up to 50 meV left. The size correction (after Kumagai and Oba) uses a static permittivity of 11 to 126 by axis. Of the structures in PBEsol, 156 began from random places, at charges of +5, +4, +3, +2, +1, −1 and −3, and 36 of these came to no usable end. An earlier best structure at each such charge was also relaxed further in PBEsol, towards a tolerance of 0.2 meV. Where PBEsol left other forms near the best there, the lowest few were relaxed in r²SCAN+rVV10 too. Last, seven in PBEsol began from the best structure of a nearby charge. That stage, with its finds carried to nearby charges, lowered the first supercell's own state by 0.76 eV at +5, 0.92 eV at +4 and 0.17 eV at +3. Since the first supercell's size can decide between close structures, nine more of them, at charges of +5, +4, +3, +1, −1 and −3, were relaxed in r²SCAN+rVV10 in a larger one too. No clearly lower state came of that.", "Only its likeliest places and some random ones were calculated, so a lower one may have been missed.", "A guest that takes a host atom's site, and leaves that atom between the others, can count as this defect too, but the search often misses such forms. The values aren't compared with those of the two as separate defects, which may cost less.", "At a charge of +5, +1 and −3 it has in effect taken one S's site in the first supercell, so the atom without a site is the host's.", "Only the nearest neighbours are listed, so longer bonds may be left out.", "Every value leaves out spin–orbit coupling, which in r²SCAN+rVV10 narrows the host's gap by 0.06 eV (4%).", "The host was relaxed with its symmetry kept. On a coarser k-mesh that both codes took, VASP's gap with the supercell's PAW files differs from our DFT code's in HSE06 by −0.042 eV (−2.3%), and in DD-RSH-CAM by −0.082 eV (−4.5%). The conduction-band bottom is set by our DFT code's gap, so depths below it from VASP's cells would change by as much against VASP's own.", "DD-RSH-CAM's share of exact exchange comes from the electronic permittivity in r²SCAN, and wasn't made self-consistent. Fitted to the screening in the random-phase approximation on r²SCAN's bands, its inverse range is 1.24 Å⁻¹.", "The search can still miss a lower structure. In 91 settled defects of a random sample, twelve further random starting structures at each charge that they held lowered the least energy at some Fermi level by over 0.1 eV in 11, in r²SCAN's first supercell. The median of those falls was 0.4 eV (17% of the gap), and the largest 1.9 eV. Counting unstable charges too, 27 of 424 states fell by over 0.1 eV. This record's search had one more round than was tested there, and how often that still misses a structure wasn't measured.", "At a charge of +3, the search's last stage replaced its earlier state, for a gain of under 0.5 eV. That earlier state could still be the lower in a larger supercell or a hybrid.", "To scale any error here, 0.1 eV is 5.5% of this crystal's gap in HSE06. The tests and other runs of ours that the methods' notes cite mostly used earlier builds of the programs."], "on r²SCAN+rVV10": ["Aligned by the mean electrostatic potential, HSE06's valence-band top lies 0.23 eV below r²SCAN+rVV10's, and its conduction-band bottom 0.15 eV above r²SCAN+rVV10's, whose gap is 1.45 eV with the supercell's settings. Unless it is said below, a deep level stays put while those edges move, so its depth changes by that edge's shift.", "With r²SCAN+rVV10, VASP also relaxed the states that are stable or nearly so in a larger supercell, of 120 atoms whose images lie 16.0 Å apart, and corrected them likewise. That changed their energies by +0.71 eV at +5, +0.35 eV at +4, +0.19 eV at +3, −0.11 eV at +2, −0.15 eV at +1, +0.07 eV at −1, −0.07 eV at −2 and +0.55 eV at −3. In that cell they and the perfect crystal were last relaxed with four k-points in place of one, which by itself changed their energies by up to 0.01 eV, except that a state with a trapped or a widely spread carrier kept one, and takes that change from a state without it. The results include those changes, while the structures are the first cell's. Any other charge takes the change of the nearest one that was repeated. Counting from the valence-band top, the first cell alone gave (+5/+1) at 0.66 eV; (+1/−1) at 0.93 eV; (−1/−3) at 1.33 eV. A still larger cell might move (+5/+1), (+1/−1), (−1/−3) and the formation energy by up to as much again, either way.", "The level (+5/+1) takes more than one electron at once (negative U), and there the charge +4 lies 0.04 eV higher, +3 lies 0.05 eV higher and +2 lies 0.23 eV higher. The level (+1/−1) takes more than one electron at once (negative U), and there the charge 0 lies 0.79 eV higher by a hydrogen-like estimate. The level (−1/−3) takes more than one electron at once (negative U), and there the charge −2 lies 0.88 eV higher.", "At a charge of −1, it has 3 Sb at 2.75 to 2.81 Å and 6 S at 2.96 to 3.26 Å. At a charge of +1, it has 3 Sb at 2.70 to 3.18 Å and 1 S at 3.06 Å, and one S atom has moved 2.8 Å away from it, and two S have formed a bond of 2.03 Å. At a charge of −3, it has 3 Sb at 2.76 to 3.07 Å and 3 S at 2.98 to 3.27 Å, and one S atom has moved 2.3 Å away from it. At a charge of +5, it has 1 Sb at 2.52 Å, and one S atom has moved 3.7 Å away from it, and two S have formed a bond of 2.00 Å.", "At a charge of +3 it or the atoms near it can rearrange, but the best such structure that was found misses being stable by 0.05 eV where it comes nearest: it has 4 Sb at 2.77 to 3.35 Å and 1 S at 3.30 Å, and one S atom has moved 3.3 Å away from it, and two S have formed a bond of 2.05 Å.", "From its element at 0 K, whatever else that would form, it costs 1.26 eV less.", "At a charge of +5 and +3 at least one starting structure didn't settle, or moved atoms too far out for this cell, and is left out. That near the conduction-band bottom, and at so high a charge, (−1/−3) may not lie in the gap at all, given the error of the correction for the cell's size. At a charge of +5 the correction for the cell's size is 0.1 eV. It takes the charge as a point, and hasn't been tested here at so high a charge, so what rests on that state is less sure than usual. The search stops at a charge of +5, though the defect may have more electrons to lose. So a level may be missing, and the formation energy too high where the Fermi level is low.", "Cl₂ is taken as no richer than at 1000 K and 1 bar, and all else is at 0 K. With the Fermi level less than 0.30 eV above the valence-band top its energy is below zero, so it would form until it had pushed the Fermi level back.", "The supercell's shape and volume were held, and the strain around this Cl reaches its images, so the formation energies may be too high or too low.", "The chemical potentials rest on energies at 0 K in r²SCAN+rVV10, by our DFT code, of the elements, the host and any competing phases, each relaxed within its symmetry and searched for lower magnetic states in small cells. Those phases were picked from lists of known and predicted crystals by earlier calculations and learned potentials' estimates, so one may have been missed. Unmeasured cells that seem to be only the host with a little of the guest weren't counted."], "on HSE06": ["Our DFT code then relaxed the perfect cell and eight of the defect's structures in HSE06, on the same lattice but without dispersion forces. The perfect cell's atoms moved by up to 0.03 Å, which gained 0.14 eV, and the defect's structures were given the same moves beforehand. The valence-band top and the gap of 1.84 eV are HSE06's by our DFT code for the crystal's own cell, whose atoms were relaxed likewise, but on a k-mesh and with its symmetry kept. That widened the gap by 0.01 eV.", "At each structure's end our DFT code searched for a lower electronic state, with the net spin free. The atoms were held in that search, so it can miss a state that is lower only once they have moved. For the states that count it found none more than 0.03 eV lower.", "With r²SCAN+rVV10, VASP also relaxed the states that are stable or nearly so in a larger supercell, of 120 atoms whose images lie 16.0 Å apart, and corrected them likewise. That changed their energies by +0.71 eV at +5, +0.35 eV at +4, +0.19 eV at +3, −0.11 eV at +2, −0.15 eV at +1, +0.07 eV at −1, −0.07 eV at −2 and +0.55 eV at −3. In that cell they and the perfect crystal were last relaxed with four k-points in place of one, which by itself changed their energies by up to 0.01 eV, except that a state with a trapped or a widely spread carrier kept one, and takes that change from a state without it. HSE06 wasn't run in that cell, and its energies at those charges are given the same changes. A still larger cell might move a level by up to as much again, either way. Any other charge takes the change of the nearest one that was repeated.", "As the Fermi level rises through the gap, the defect's charge goes from +5 to +1, then −1, then −3. (+5/+1) lies 0.42 eV above the valence-band top and 1.42 eV below the conduction-band bottom. It takes more than one electron at once (negative U), and there the charge +4 lies 0.16 eV higher, +3 lies 0.00 eV higher and +2 lies 0.38 eV higher. (+1/−1) lies 1.12 eV above the valence-band top and 0.72 eV below the conduction-band bottom. It takes more than one electron at once (negative U), and there the charge 0 lies 0.72 eV higher by a hydrogen-like estimate. (−1/−3) lies 1.60 eV above the valence-band top and 0.23 eV below the conduction-band bottom. It takes more than one electron at once (negative U), and there the charge −2 lies 0.81 eV higher.", "Counting from the valence-band top, the study from r²SCAN+rVV10's energies, in HSE06's gap of 1.83 eV on r²SCAN's structure, has (+5/+1) at 0.45 eV; (+1/−1) at 1.04 eV; (−1/−3) at 1.57 eV.", "At a charge of −1, it has 3 Sb at 2.76 to 2.80 Å and 6 S at 2.97 to 3.25 Å. At a charge of +1, it has 3 Sb at 2.69 to 3.19 Å and 1 S at 3.06 Å, and one S atom has moved 2.8 Å away from it, and two S have formed a bond of 2.02 Å. At a charge of −3, it has 3 Sb at 2.72 to 3.13 Å and 3 S at 3.01 to 3.26 Å, and one S atom has moved 2.4 Å away from it. At a charge of +5, it has 1 Sb at 2.48 Å, and one S atom has moved 3.7 Å away from it, and two S have formed a bond of 2.00 Å.", "At a charge of +3 it can rearrange, but the best such structure that was found misses being stable by 0.00 eV where it comes nearest: it has 4 Sb at 2.76 to 3.33 Å and 1 S at 3.34 Å, and one S atom has moved 3.3 Å away from it, and two S have formed a bond of 2.04 Å.", "The defect's own relaxation in HSE06 gained 0.10 eV at +5, 0.05 eV at +4, 0.06 eV at +3, 0.02 eV at +2, 0.04 eV at +1, 0.02 eV at −1, 0.10 eV at −2 and 0.11 eV at −3.", "At a charge of +5 and +3 at least one starting structure didn't settle, or moved atoms too far out for this cell, and is left out. That near the conduction-band bottom, and at so high a charge, (−1/−3) may not lie in the gap at all, given the error of the correction for the cell's size. At a charge of +5 the correction for the cell's size is −0.6 eV. It takes the charge as a point, and hasn't been tested here at so high a charge, so what rests on that state is less sure than usual. The search stops at a charge of +5, though the defect may have more electrons to lose. So a level may be missing where the Fermi level is low."], "on DD-RSH-CAM": ["Our DFT code then relaxed the perfect cell and eight of the defect's structures in DD-RSH-CAM, on the same lattice but without dispersion forces. The perfect cell's atoms moved by up to 0.03 Å, which gained 0.10 eV, and the defect's structures were given the same moves beforehand. The valence-band top and the gap of 1.81 eV are DD-RSH-CAM's by our DFT code for the crystal's own cell, whose atoms were relaxed likewise, but on a k-mesh and with its symmetry kept. That widened the gap by 0.01 eV. DD-RSH-CAM's share of exact exchange falls from 100% at short range to 9% at long range, which is the inverse of the crystal's electronic permittivity, and is half way between at 0.4 Å.", "At each structure's end our DFT code searched for a lower electronic state, with the net spin free. The atoms were held in that search, so it can miss a state that is lower only once they have moved. For the states that count it found none more than 0.03 eV lower.", "With r²SCAN+rVV10, VASP also relaxed the states that are stable or nearly so in a larger supercell, of 120 atoms whose images lie 16.0 Å apart, and corrected them likewise. That changed their energies by +0.71 eV at +5, +0.35 eV at +4, +0.19 eV at +3, −0.11 eV at +2, −0.15 eV at +1, +0.07 eV at −1, −0.07 eV at −2 and +0.55 eV at −3. In that cell they and the perfect crystal were last relaxed with four k-points in place of one, which by itself changed their energies by up to 0.01 eV, except that a state with a trapped or a widely spread carrier kept one, and takes that change from a state without it. DD-RSH-CAM wasn't run in that cell, and its energies at those charges are given the same changes. A still larger cell might move a level by up to as much again, either way. Any other charge takes the change of the nearest one that was repeated.", "As the Fermi level rises through the gap, the defect's charge goes from +5 to +1, then −1, then −3. (+5/+1) lies 0.43 eV above the valence-band top and 1.39 eV below the conduction-band bottom. It takes more than one electron at once (negative U), and there the charge +4 lies 0.12 eV higher, +3 lies 0.02 eV higher and +2 lies 0.35 eV higher. (+1/−1) lies 1.10 eV above the valence-band top and 0.72 eV below the conduction-band bottom. It takes more than one electron at once (negative U), and there the charge 0 lies 0.71 eV higher by a hydrogen-like estimate. (−1/−3) lies 1.61 eV above the valence-band top and 0.20 eV below the conduction-band bottom. It takes more than one electron at once (negative U), and there the charge −2 lies 0.78 eV higher.", "Counting from the valence-band top, the study from r²SCAN+rVV10's energies, in HSE06's gap of 1.8 eV, has (+5/+1) at 0.45 eV; (+1/−1) at 1.04 eV; (−1/−3) at 1.57 eV. That puts (+5/+1) 1.38 eV, (+1/−1) 0.79 eV and (−1/−3) 0.26 eV below HSE06's conduction-band bottom.", "At a charge of −1, it has 3 Sb at 2.76 to 2.80 Å and 6 S at 2.97 to 3.25 Å. At a charge of +1, it has 3 Sb at 2.69 to 3.19 Å and 1 S at 3.06 Å, and one S atom has moved 2.8 Å away from it, and two S have formed a bond of 2.02 Å. At a charge of −3, it has 3 Sb at 2.73 to 3.10 Å and 3 S at 3.00 to 3.27 Å, and one S atom has moved 2.4 Å away from it. At a charge of +5, it has 1 Sb at 2.48 Å, and one S atom has moved 3.7 Å away from it, and two S have formed a bond of 2.00 Å.", "At a charge of +3 it can rearrange, but the best such structure that was found misses being stable by 0.02 eV where it comes nearest: it has 4 Sb at 2.76 to 3.35 Å and 1 S at 3.32 Å, and one S atom has moved 3.3 Å away from it, and two S have formed a bond of 2.05 Å.", "The defect's own relaxation in DD-RSH-CAM gained 0.08 eV at +5, 0.04 eV at +4, 0.04 eV at +3, 0.02 eV at +2, 0.03 eV at +1, 0.01 eV at −1, 0.07 eV at −2 and 0.07 eV at −3.", "At a charge of +5 and +3 at least one starting structure didn't settle, or moved atoms too far out for this cell, and is left out. That near the conduction-band bottom, and at so high a charge, (−1/−3) may not lie in the gap at all, given the error of the correction for the cell's size. At a charge of +5 the correction for the cell's size is −0.6 eV. It takes the charge as a point, and hasn't been tested here at so high a charge, so what rests on that state is less sure than usual. The search stops at a charge of +5, though the defect may have more electrons to lose. So a level may be missing where the Fermi level is low."]}, "run_times": ["HSE06 single point, with a search for lower states, in our DFT code (60 atoms): 202 s on 8 vCPUs (AMD EPYC).", "HSE06 relaxation, with a search for lower states, in our DFT code, 9 runs (60 to 61 atoms): 402 to 1,812 s each on 8 vCPUs (Intel Xeon).", "HSE06 band edges of the host in our DFT code, 2 runs (20 atoms): 37 to 92 s each on 16 vCPUs (AMD EPYC, Intel Xeon).", "HSE06 relaxation of the host's own cell in our DFT code (20 atoms): 162 s on 8 vCPUs (Intel Xeon).", "DD-RSH-CAM single point, with a search for lower states, in our DFT code (60 atoms): 294 s on 8 vCPUs (AMD EPYC).", "DD-RSH-CAM relaxation, with a search for lower states, in our DFT code, 9 runs (60 to 61 atoms): 426 to 2,012 s each on 8 vCPUs (AMD EPYC, Intel Xeon).", "DD-RSH-CAM band edges of the host in our DFT code, 2 runs (20 atoms): 164 to 165 s each on 16 vCPUs (Intel Xeon).", "DD-RSH-CAM relaxation of the host's own cell in our DFT code (20 atoms): 129 s on 8 vCPUs (AMD EPYC).", "HSE06 single point of a reference in our DFT code (2 atoms): 5 s on 8 vCPUs (AMD EPYC).", "r²SCAN+rVV10 single point, with a search for lower states, in our DFT code, 5 runs (60 to 61 atoms): 37 to 47 s each on 8 vCPUs (AMD EPYC).", "r²SCAN+rVV10 single point of a reference in our DFT code (2 atoms): 5 s on 8 vCPUs (Intel Xeon)."]}